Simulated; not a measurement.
{"formula": "Rb3ZnMn2F9", "space_group": "P-3m1", "property": "magnetic ground state among collinear orders", "method": {"name": "r²SCAN+U (U = 1.7 eV on Mn)", "program": "dft", "known_error": "On oxides and halides with a U in our tests, it told rightly whether a magnet has a net moment or is an antiferromagnet in 158 of 184, missed measured ordered moments by 0.3 μB on average, and gave an order to 10 of 11 that really have none. Its competing phases and elements may have used any of our builds. Put on one zero, their energies agreed within 0.13 meV per atom in nine of ten, but about one magnetic run in fifty ended in another state."}, "notes": ["The moments are spins alone, and a site's is that within a sphere whose radius is about 0.4 of its atom's shortest bond.", "In our tests on five chlorides and bromides, the gap in r²SCAN with a U was up to 1.5 eV too narrow. We have tested no fluoride, whose gap may be several eV too narrow."], "caution": "Some of these results are doubtful; see the notes after them.", "structure": {"cell": {"a": 5.932, "c": 7.269}, "sites": [["Rb", "1a", 0, 0, 0], ["Rb", "2d", "1/3", "2/3", 0.3339], ["Zn", "1b", 0, 0, 0.5], ["Mn", "2d", "1/3", "2/3", 0.8287], ["F", "3e", 0.5, 0, 0], ["F", "6i", 0.1631, 0.8369, 0.662]], "relaxed_in": "r²SCAN+U (U = 1.7 eV on Mn)", "starting_structure": "a calculated one from the Alexandria database"}, "values": {"magnetic_order": "antiferromagnetic", "kind_of_order_is_decided_in_this_method": true, "net_moment_μB_per_formula_unit": 0.0, "site_moments_μB": {"Mn": [4.26, -4.26]}, "list_of_orders": [{"order": "the ground state's order (spins opposed in all of the Mn–Mn pairs at 4.23 Å and all at 5.88 Å)", "energy_meV_per_magnetic_atom": -16.3}, {"order": "spins opposed in all of the Mn–Mn pairs at 4.23 Å and none at 5.88 Å", "energy_meV_per_magnetic_atom": -15.4}, {"order": "spins opposed in 2/3 of the Mn–Mn pairs at 4.23 Å and 2/3 at 5.88 Å", "energy_meV_per_magnetic_atom": -11.6}, {"order": "spins opposed in 2/3 of the Mn–Mn pairs at 4.23 Å and 1/3 at 5.88 Å", "energy_meV_per_magnetic_atom": -11.3}, {"order": "parallel spins", "energy_meV_per_magnetic_atom": 0}]}, "ground_state": {"method": "r²SCAN+U", "program": "dft", "energy_above_hull_meV_per_atom": 0}, "notes_on_the_results": {"notes": ["By their coarse meshes of k-points, the list's energies can be several meV off.", "Spins are opposed in all of the Mn–Mn pairs at 4.23 Å and in all at 5.88 Å. The spins form alternating (001) layers, 2.5 to 4.8 Å apart. The pairs that F bridges at over 140° are Mn–F–Mn at 4.23 Å (180°), all opposed.", "This is the lowest state found from eight collinear starts. The list's distances and energies, per Mn, are from rougher runs with fewer k-points, on the structure relaxed from parallel spins. With the full k-points, and relaxed only where that promised a gain, this state lies 16.3 meV per Mn below parallel spins. Relaxing this order promised next to no gain, so its structure is the one to which the parallel start relaxed. The list leaves out further states, from −6.5 up."]}}